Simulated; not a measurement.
{"material": "amorphous SiO₂/largely crystalline HfO₂ with an oxide layer of 75% Sr and 25% Tc", "family": "dipole layers between amorphous silica and largely crystalline hafnia", "design": {"dopant": "Tc", "codopant": "Sr", "share": 75}, "added_cations_1e14_per_cm2": {"Sr": 5.44, "Tc": 1.81}, "method": "Learned potentials made this structure. NEP89 quenched the two films, and PET-MAD relaxed them, and then, with every mass set to 25 u, melted the middle of the stack at 5000 K, held it at 3200 K for 4.5 ps, cooled it to 1400 K in 9 ps and then to 100 K, and relaxed it. r²SCAN at 500 eV (PAW, Γ point, dipole correction) then relaxed it for up to 12 steps, towards 0.12 eV/Å. Atoms tagged 0 stayed where the potentials put them, and those tagged 2 moved as one body. The undoped stacks' and crystalline oxides' values were calculated beforehand in the DFT code, with the same PAW files. A threshold shift is the vacuum step of a blank, which is the same stack with a layer of HfO₂, less this stack's. In trials with Tc alone, no chain of bonds joined the silica to the hafnia in 8 of 11 cells. The shift of such a cell is that of two separate faces with the oxide between them, and not of a bonded gate stack.", "check_against_measurements": "This method missed its check: for six elements, differences between mean shifts were 0.32 V off, where 0.25 was allowed and predicting no change gives 0.44. That supports a large change's direction, and not its size. The other quantities are unchecked. Measured with Sr alone, in other stacks: the most negative of five caps of unknown dose (Kirsch et al., Applied Physics Letters, 2008), whose shifts were 0.25 to 0.6 V in size (Sivasubramani et al., VLSI Symposium 2007). No measured shift was compared for Tc.", "limits": "There is no silicon channel, gate metal or fixed charge, and the layer was put at the interface by hand. The potentials have no explicit long-range electrostatics. PET-MAD's energies favour large dipoles more than r²SCAN's do, so it probably exaggerates differences between layers. The slab's free faces can set its gap. The melt's height is fixed by an assumed volume for each oxide, which the added thickness mostly repeats.", "note": "This is one small glass. Its step scatters from glass to glass by 0.6 to 1.2 V, depending on the layer, so only the mean of many is a prediction. A state's shares are as the DFT code divides it among the atoms, and another division would give other shares.", "zero_of_the_shifts": "The blank only adds HfO₂ to HfO₂, which should shift nothing, yet its vacuum step lies 0.26 ± 0.05 V from that of the stack with no layer, for an unknown cause. So the zero of these shifts is unsure by about that much, and those from the blank were mostly more negative than the measured ones.", "threshold_shift_of_all_cells_V": {"mean": -0.883, "standard_error": 0.09, "cells": 110, "mean_from_the_stack_with_no_layer": -0.602}, "r2SCAN": {"vacuum_step_hafnia_less_silica_eV": -1.261, "slab_gap_eV": 1.138, "highest_filled_state_shares": {"Si": 0.0, "O": 0.94, "Hf": 0.02, "Sr": 0.03, "Tc": 0.01}, "lowest_empty_state_shares": {"Si": 0.0, "O": 0.48, "Hf": 0.03, "Sr": 0.01, "Tc": 0.49}, "threshold_shift_V": -0.267, "largest_force_left_eV_per_angstrom": 0.413, "dopants": {"Sr": {"effective_coordination_number": 5.45, "oxygen_bond_angstrom": 2.516, "share_of_its_oxygens_on_Si": 0.23, "share_of_its_oxygens_on_Hf": 0.65}, "Tc": {"effective_coordination_number": 4.56, "oxygen_bond_angstrom": 1.796, "share_of_its_oxygens_on_Si": 0.0, "share_of_its_oxygens_on_Hf": 0.6}}, "Si_O_Si_bridges": 46, "oxygens_on_one_Si": 4, "O_O_bonds": 0}, "structure_from_the_learned_potentials": {"cell_angstrom": [10.5, 10.5, 30.0], "elements": "Si O O O O O O O O O Si O Si O O Si Si Si O O O O Si O O O O O Si O O Si O O O Si Si O O O O O O O O Si O Si O O Si Si Si O Si Si Si Si O O Si O O Si O O O Si O O Si O O O Hf Hf Hf O O Hf Hf O O O O Hf O O O Hf O O Hf O O O Hf O O Hf Hf Hf O Hf O O O O Hf O Hf O O O Hf Hf O O O O Hf O Hf O Hf O O O O Hf O O O O O O O Hf O O O O Hf Hf Sr Sr O Sr O O Tc O O Sr O O Tc Sr O O O O O Sr O", "tags": "101111111000101100001001001001001111110001001000101111111000110011000111211211111111222211121212121221211221222221112122212122121222112111211222111111111111111111111", "positions_angstrom": [[6.828, 4.345, 11.623], [1.604, 3.578, 8.65], [8.984, 1.658, 9.624], [0.349, 2.939, 10.929], [7.321, 2.813, 11.69], [8.146, 9.722, 9.898], [4.63, 2.689, 12.746], [5.966, 4.64, 10.259], [5.587, 9.236, 10.504], [5.848, 6.997, 9.013], [1.526, 3.075, 7.117], [8.261, 9.441, 5.386], [7.777, 1.554, 12.646], [1.726, 1.472, 7.051], [9.96, 6.962, 11.966], [0.679, 8.024, 11.901], [8.939, 3.014, 6.032], [4.393, 4.19, 7.059], [9.164, 0.213, 7.509], [5.529, 4.785, 6.0], [4.551, 1.079, 10.554], [5.599, 0.946, 6.214], [9.341, 0.075, 5.891], [0.592, 9.047, 13.102], [7.541, 5.536, 7.57], [2.897, 3.779, 6.453], [5.972, 4.834, 12.919], [0.413, 10.182, 5.629], [8.28, 0.438, 8.829], [2.061, 7.184, 12.32], [4.138, 5.215, 8.292], [7.196, 8.347, 6.018], [1.624, 5.183, 10.767], [7.539, 8.024, 11.783], [0.695, 0.452, 10.138], [10.117, 1.521, 10.758], [1.442, 9.616, 9.536], [4.675, 4.052, 15.028], [1.435, 9.415, 7.869], [3.192, 10.084, 5.981], [8.231, 4.339, 5.328], [7.04, 0.16, 12.162], [5.116, 2.912, 7.754], [6.744, 0.899, 8.544], [8.485, 6.808, 9.674], [7.1, 5.345, 6.01], [7.702, 2.66, 7.055], [7.386, 6.855, 8.514], [2.951, 9.564, 10.105], [7.171, 6.848, 5.33], [1.615, 3.658, 10.247], [4.978, 5.748, 9.576], [3.672, 1.857, 11.684], [9.406, 1.259, 12.234], [4.433, 10.139, 9.828], [8.519, 6.805, 11.295], [7.073, 9.427, 11.108], [1.708, 10.411, 6.613], [7.702, 8.119, 7.547], [9.097, 1.572, 5.24], [4.589, 4.175, 13.455], [8.096, 5.321, 11.73], [4.488, 10.1, 8.21], [6.295, 1.896, 7.352], [0.714, 8.404, 10.313], [2.803, 0.962, 12.644], [5.653, 8.899, 6.036], [4.717, 10.113, 6.601], [10.487, 3.394, 6.543], [2.97, 3.014, 10.795], [2.766, 5.892, 11.657], [3.987, 6.318, 10.704], [4.696, 5.918, 24.76], [1.033, 6.031, 21.212], [4.945, 1.802, 18.863], [6.135, 9.421, 23.233], [10.03, 1.112, 19.456], [6.214, 2.42, 21.09], [9.497, 3.783, 15.494], [7.295, 0.726, 20.722], [1.944, 7.639, 20.48], [10.356, 2.531, 18.008], [3.664, 0.285, 18.601], [9.217, 9.809, 17.972], [2.255, 5.92, 24.709], [0.885, 2.42, 23.228], [9.947, 9.42, 24.76], [5.02, 0.671, 22.942], [7.397, 4.77, 18.365], [2.482, 0.35, 20.414], [1.953, 8.263, 18.356], [10.269, 7.67, 22.945], [3.834, 9.096, 17.072], [5.022, 7.669, 22.946], [3.636, 6.423, 20.402], [10.271, 4.171, 22.944], [8.931, 7.994, 20.9], [2.255, 2.42, 24.701], [10.275, 7.512, 16.888], [8.801, 4.168, 24.337], [6.138, 2.42, 23.238], [3.484, 4.261, 20.585], [9.947, 5.919, 24.76], [5.217, 7.793, 20.451], [3.544, 9.034, 20.674], [5.021, 4.168, 22.946], [2.296, 0.667, 22.746], [3.571, 7.275, 16.412], [0.886, 5.92, 23.234], [2.255, 9.423, 24.706], [3.548, 4.167, 24.334], [7.506, 2.422, 24.716], [7.549, 4.165, 22.753], [5.233, 8.239, 18.532], [7.055, 4.326, 20.318], [8.692, 6.324, 18.337], [7.548, 0.675, 22.753], [3.534, 2.119, 20.478], [7.548, 7.669, 22.752], [4.696, 9.419, 24.757], [3.549, 0.668, 24.331], [1.069, 10.482, 18.896], [6.135, 5.918, 23.236], [6.089, 5.939, 21.132], [3.55, 7.668, 24.335], [7.505, 9.423, 24.706], [6.212, 9.482, 21.191], [2.298, 4.171, 22.747], [2.334, 4.288, 19.12], [8.8, 7.669, 24.336], [9.949, 2.418, 24.757], [10.269, 0.669, 22.942], [8.976, 10.075, 20.576], [6.574, 0.521, 18.86], [4.696, 2.417, 24.76], [1.04, 9.335, 21.194], [5.145, 2.447, 17.078], [6.962, 9.065, 17.798], [7.506, 5.921, 24.708], [7.7, 7.429, 16.998], [0.81, 9.771, 16.287], [2.298, 7.669, 22.751], [0.886, 9.42, 23.232], [8.801, 0.669, 24.336], [1.828, 7.544, 14.854], [1.082, 0.595, 14.109], [3.09, 9.911, 15.439], [6.982, 3.598, 15.914], [1.465, 4.945, 16.132], [5.689, 9.742, 16.455], [0.336, 8.95, 17.708], [10.111, 4.995, 17.845], [7.386, 1.844, 14.165], [0.078, 4.175, 20.116], [3.295, 5.037, 12.935], [7.494, 7.89, 19.576], [0.312, 3.705, 16.58], [4.848, 1.034, 14.871], [5.112, 3.996, 19.45], [8.677, 5.764, 20.42], [0.807, 1.835, 20.805], [1.276, 2.407, 15.935], [8.546, 2.375, 20.145], [3.813, 4.979, 17.185], [10.232, 7.683, 19.447]]}, "structure_after_r2SCAN": {"cell_angstrom": [10.5, 10.5, 30.0], "elements": "Si O O O O O O O O O Si O Si O O Si Si Si O O O O Si O O O O O Si O O Si O O O Si Si O O O O O O O O Si O Si O O Si Si Si O Si Si Si Si O O Si O O Si O O O Si O O Si O O O Hf Hf Hf O O Hf Hf O O O O Hf O O O Hf O O Hf O O O Hf O O Hf Hf Hf O Hf O O O O Hf O Hf O O O Hf Hf O O O O Hf O Hf O Hf O O O O Hf O O O O O O O Hf O O O O Hf Hf Sr Sr O Sr O O Tc O O Sr O O Tc Sr O O O O O Sr O", "tags": "101111111000101100001001001001001111110001001000101111111000110011000111211211111111222211121212121221211221222221112122212122121222112111211222111111111111111111111", "positions_angstrom": [[6.776, 4.283, 11.592], [1.604, 3.578, 8.65], [8.994, 1.664, 9.603], [0.364, 2.938, 10.923], [7.278, 2.753, 11.658], [8.152, 9.701, 9.874], [4.48, 2.613, 12.818], [5.979, 4.598, 10.198], [5.581, 9.194, 10.484], [5.848, 6.997, 9.013], [1.526, 3.075, 7.117], [8.261, 9.441, 5.386], [7.798, 1.484, 12.569], [1.726, 1.472, 7.051], [9.984, 6.831, 11.909], [0.629, 8.0, 11.815], [8.939, 3.014, 6.032], [4.393, 4.19, 7.059], [9.164, 0.213, 7.509], [5.529, 4.785, 6.0], [4.519, 1.025, 10.598], [5.599, 0.946, 6.214], [9.341, 0.075, 5.891], [0.402, 8.97, 13.025], [7.541, 5.536, 7.57], [2.897, 3.779, 6.453], [5.864, 4.739, 12.85], [0.413, 10.182, 5.629], [8.28, 0.438, 8.829], [2.043, 7.213, 12.217], [4.138, 5.215, 8.292], [7.196, 8.347, 6.018], [1.639, 5.192, 10.727], [7.561, 7.981, 11.756], [0.719, 0.468, 10.073], [10.146, 1.516, 10.72], [1.435, 9.606, 9.516], [4.628, 4.085, 15.051], [1.435, 9.415, 7.869], [3.192, 10.084, 5.981], [8.231, 4.339, 5.328], [7.025, 0.094, 12.124], [5.116, 2.912, 7.754], [6.744, 0.899, 8.544], [8.488, 6.76, 9.667], [7.1, 5.345, 6.01], [7.702, 2.66, 7.055], [7.386, 6.855, 8.514], [2.939, 9.497, 10.09], [7.171, 6.848, 5.33], [1.624, 3.662, 10.237], [4.992, 5.733, 9.564], [3.57, 1.828, 11.666], [9.402, 1.211, 12.158], [4.415, 10.104, 9.829], [8.509, 6.733, 11.284], [7.077, 9.371, 11.063], [1.708, 10.411, 6.613], [7.702, 8.119, 7.547], [9.097, 1.572, 5.24], [4.493, 4.131, 13.478], [8.036, 5.274, 11.746], [4.488, 10.1, 8.21], [6.295, 1.896, 7.352], [0.64, 8.406, 10.245], [2.576, 0.937, 12.486], [5.653, 8.899, 6.036], [4.717, 10.113, 6.601], [10.487, 3.394, 6.543], [3.003, 3.038, 10.745], [2.773, 5.9, 11.629], [4.035, 6.291, 10.726], [4.454, 5.216, 24.355], [0.952, 5.207, 20.791], [4.745, 1.247, 18.472], [5.893, 8.719, 22.828], [9.802, 0.413, 19.034], [5.953, 1.734, 20.636], [9.897, 2.824, 15.105], [7.059, 0.039, 20.304], [1.663, 6.957, 20.114], [10.187, 1.807, 17.69], [3.434, -0.272, 18.263], [9.025, 9.165, 17.553], [2.013, 5.218, 24.304], [0.643, 1.718, 22.823], [9.705, 8.718, 24.355], [4.778, -0.031, 22.537], [7.123, 4.195, 18.072], [2.266, -0.278, 20.062], [1.672, 7.432, 18.041], [10.027, 6.968, 22.54], [3.618, 8.814, 16.561], [4.78, 6.967, 22.542], [3.38, 5.775, 19.763], [10.029, 3.469, 22.539], [8.512, 7.342, 20.539], [2.013, 1.718, 24.296], [9.978, 6.818, 16.639], [8.559, 3.466, 23.932], [5.896, 1.718, 22.833], [3.026, 3.624, 20.116], [9.705, 5.217, 24.355], [4.936, 7.157, 19.949], [3.31, 8.366, 20.26], [4.779, 3.466, 22.541], [2.054, -0.035, 22.341], [3.098, 7.11, 15.786], [0.644, 5.219, 22.829], [2.013, 8.721, 24.302], [3.306, 3.465, 23.929], [7.264, 1.72, 24.311], [7.307, 3.463, 22.348], [4.928, 7.59, 18.007], [6.706, 3.718, 19.959], [8.496, 5.722, 17.998], [7.306, -0.027, 22.348], [3.232, 1.539, 20.119], [7.306, 6.967, 22.347], [4.454, 8.717, 24.352], [3.307, -0.034, 23.926], [0.871, 9.721, 18.509], [5.893, 5.216, 22.831], [5.79, 5.319, 20.737], [3.308, 6.966, 23.93], [7.263, 8.721, 24.302], [6.033, 8.734, 20.793], [2.056, 3.469, 22.342], [1.933, 3.611, 18.597], [8.558, 6.967, 23.931], [9.707, 1.716, 24.352], [10.027, -0.033, 22.537], [8.714, 9.367, 20.176], [6.27, -0.214, 18.492], [4.454, 1.715, 24.355], [0.838, 8.69, 20.807], [5.231, 1.76, 16.711], [6.718, 8.395, 17.345], [7.264, 5.219, 24.304], [7.465, 6.731, 16.592], [0.791, 8.915, 15.93], [2.056, 6.967, 22.346], [0.644, 8.718, 22.827], [8.559, -0.033, 23.931], [1.173, 6.762, 14.571], [1.052, 0.416, 14.164], [3.072, 10.07, 15.235], [6.884, 3.3, 15.788], [1.325, 4.57, 15.941], [5.552, 9.111, 15.953], [0.154, 8.267, 17.386], [9.796, 4.28, 17.492], [7.405, 1.693, 14.088], [-0.31, 3.458, 19.774], [3.205, 5.017, 12.934], [7.182, 7.199, 19.113], [0.44, 3.119, 16.429], [5.023, 0.6, 14.478], [4.771, 3.398, 19.086], [8.391, 5.131, 20.104], [0.572, 1.133, 20.409], [1.741, 2.012, 16.204], [8.318, 1.618, 19.749], [3.57, 5.092, 17.04], [9.946, 7.002, 19.184]]}, "run_times": ["melt and quench of 2 cells with the learned potential PET-MAD, 64 runs (165 atoms): 2,570 to 5,866 s each on 4 vCPUs (AMD EPYC, Intel Xeon).", "r²SCAN relaxation, 127 runs (165 atoms): 171 to 1,228 s each on 16 vCPUs (AMD EPYC, Intel Xeon).", "HSE06 single point, 4 runs (165 atoms): 699 to 2,235 s each on 16 vCPUs (AMD EPYC, Intel Xeon)."]}